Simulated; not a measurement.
{"material": "amorphous In₀.₉Er₀.₁O₁.₅ on monolayer WS₂", "family": "amorphous insulators on monolayer channels", "design": {"channel": "WS2", "host": "In", "guest": "Er", "share": 0.1, "nitrogen": 0}, "what": "one periodic stack of partly crystallised In₀.₉Er₀.₁O₁.₅ and monolayer WS₂, with two interfaces", "formula": "Er5In45W12H8O79S24", "method": "A stack is periodic, with one perfect trigonal prismatic sheet of 12 formula units between the two faces of a film of the insulator. The film was melted and quenched alone by the learned potential PET-MAD, with every mass set to 25 u, and four hydrogens on each face, which extra anions balance (two H₂O in an oxide). Restraints kept it within 21 Å, the anions apart, and each hydrogen on an anion near its face. That potential, with D3's dispersion, laid the sheet on the film and set the stack's height. Then r²SCAN+rVV10 relaxed its atoms for up to about eight steps at Γ, and r²SCAN at one other k-point lined up the sheet and the film's middle by the potentials at their atoms. The insulator's edges are medians over 6 cells of the glass alone, which PET-MAD quenched and r²SCAN relaxed. They are from PBE0 with 1/ε∞ of exact exchange, in one snapshot of PET-MAD's zero-point and 300 K vibrations. The sheet is cut from the 2H crystal, as r²SCAN+rVV10 relaxes that. Its edges are the free sheet's in HSE06, each moved as spin–orbit coupling moves r²SCAN's. The code is our DFT code, but for the crystal, the spin–orbit shifts and the glass's ε∞, which are VASP's.", "check_against_measurements": {"summary": "This method failed its check, against 20 barriers for holes by photoemission on MoS₂ and WS₂ of one or more layers. A change of insulator was 1.31 eV off (root mean square), where 0.5 was allowed and predicting no change gives 1.28. The values were 1.0 eV off, and the worst, one each of TiO₂ and ZnO, 2.5 eV. Three changes of channel on silica were 0.95 eV off, against 0.57. Six conduction edges by internal photoemission were from 0.4 eV too low to 1.4 eV too high. These figures are from before hydrogen was tethered to the anions in the melt. The channel's gap, which the barrier for electrons subtracts, is unchecked, as are the density, the permittivity and the bonds.", "properties": {}}, "known_limit": "Where our DFT code holds a lanthanide's 4f shell in the core, it uses pslibrary's PAW files with an added f projector. That projector was set by agreement with VASP, so a repeat in VASP isn't wholly independent.", "caveats": ["The barriers rest on the dipoles of the film's faces, which the potential and the assumed amount of hydrogen set, and the standard errors leave that out. The potential feels no long-range field, and nothing keeps a film unpolarised. So a stack's barriers are for the film's middle, between faces whose own can differ by 2 eV. An insulator that is grown on a sheet may meet it quite differently, and its screening of the sheet's gap isn't included.", "A stack has a gap if r²SCAN gives it over 0.3 eV at its one k-point. The others are averaged in, and the mean is unsound if they are the majority.", "The learned potential treated Er as Y. DFT has Er with its 4f shell in the core, so the edges leave out any 4f levels.", "By our own rule, a cell is partly crystallised if its cations' strongest Bragg peak is over half a perfect crystal's. Glassy ones have 0.15 to 0.4 of it, and some lie between.", "The hybrid's gaps of these glasses can miss those of real films by about 2 eV either way. Silica's is 9.9 eV against a measured 8.9 (Afanas'ev and Stesmans, 2000).", "The quick quench leaves defects in some films, such as molecules of water, or silicon with under four anions."], "this_stack": {"electron_barrier_ev": -0.548, "hole_barrier_ev": 1.167, "r2scan_gap_at_one_k_point_ev": 1.847}, "mean_of_all_stacks": {"electron_barrier_ev": -0.679, "hole_barrier_ev": 1.299, "percent_with_a_gap": 100.0}, "partly_crystallised": true, "strongest_bragg_peak_of_the_cations": 0.506, "closest_pair_across_without_hydrogen": {"atoms": "S–O", "angstrom": 2.88}, "hydrogens_on_no_anion": 0, "oxygens_with_two_or_more_hydrogens": 0, "quench_ps": 15.9, "structure_from_learned_potential": {"lattice_angstrom": [[10.97, 0.0, 0.0], [-5.485, 9.5, 0.0], [0.0, 0.0, 25.108]], "sites_fractional": [["W", 0.151, 0.6708, 0.0592], ["S", 0.8171, 0.3378, 0.9975], ["S", 0.8186, 0.3367, 0.1223], ["W", 0.3188, 0.0047, 0.0597], ["S", 0.9814, 0.6687, 0.9986], ["S", 0.9854, 0.6703, 0.1223], ["W", 0.15, 0.1694, 0.0598], ["S", 0.8178, 0.8358, 0.9979], ["S", 0.8186, 0.8374, 0.1228], ["W", 0.3184, 0.5054, 0.0595], ["S", 0.9848, 0.1699, 0.9972], ["S", 0.9839, 0.1714, 0.1215], ["W", 0.4859, 0.8368, 0.0598], ["S", 0.1519, 0.5047, 0.9968], ["S", 0.1502, 0.5046, 0.1198], ["W", 0.4854, 0.3371, 0.0603], ["S", 0.1506, 0.0027, 0.9976], ["S", 0.152, 0.0043, 0.1217], ["W", 0.6509, 0.6699, 0.0606], ["S", 0.3168, 0.3364, 0.9987], ["S", 0.3175, 0.3381, 0.122], ["W", 0.8178, 0.0032, 0.0598], ["S", 0.4856, 0.6698, 0.9974], ["S", 0.4836, 0.6704, 0.1226], ["W", 0.6514, 0.1703, 0.0597], ["S", 0.3197, 0.8379, 0.9979], ["S", 0.3178, 0.837, 0.1217], ["W", 0.8168, 0.5025, 0.0609], ["S", 0.4849, 0.1715, 0.9973], ["S", 0.4854, 0.1709, 0.1221], ["W", 0.9842, 0.8367, 0.0603], ["S", 0.6516, 0.5038, 0.9984], ["S", 0.6508, 0.5029, 0.1232], ["W", 0.9838, 0.337, 0.059], ["S", 0.652, 0.0036, 0.9972], ["S", 0.6517, 0.0041, 0.1221], ["O", 0.4938, 0.8682, 0.7131], ["O", 0.6684, 0.3114, 0.5723], ["O", 0.9413, 0.748, 0.5851], ["O", 0.876, 0.2305, 0.244], ["O", 0.2952, 0.3397, 0.7979], ["In", 0.8099, 0.5291, 0.5655], ["In", 0.152, 0.8897, 0.8338], ["In", 0.6359, 0.69, 0.4773], ["O", 0.0598, 0.0189, 0.3245], ["O", 0.1265, 0.1874, 0.5266], ["In", 0.1478, 0.7605, 0.3626], ["O", 0.7454, 0.0662, 0.4467], ["O", 0.8183, 0.8868, 0.5228], ["O", 0.5865, 0.7631, 0.6267], ["O", 0.1364, 0.8307, 0.6964], ["O", 0.1622, 0.4872, 0.2276], ["In", 0.2277, 0.3981, 0.7259], ["In", 0.886, 0.7131, 0.2642], ["In", 0.8066, 0.2235, 0.3792], ["O", 0.8654, 0.2425, 0.53], ["O", 0.1153, 0.3063, 0.3189], ["O", 0.472, 0.4839, 0.4585], ["O", 0.4439, 0.0612, 0.6612], ["O", 0.9286, 0.7675, 0.8219], ["In", 0.9343, 0.4894, 0.7113], ["O", 0.2849, 0.7419, 0.6305], ["Er", 0.5959, 0.3555, 0.2738], ["O", 0.3088, 0.5814, 0.8807], ["O", 0.4784, 0.4173, 0.8909], ["In", 0.2657, 0.0682, 0.7014], ["In", 0.8616, 0.2719, 0.8244], ["O", 0.3857, 0.6023, 0.7545], ["In", 0.438, 0.5462, 0.8331], ["O", 0.78, 0.3456, 0.4409], ["O", 0.5835, 0.5494, 0.6778], ["O", 0.6411, 0.4563, 0.3527], ["In", 0.3362, 0.0573, 0.4202], ["O", 0.6521, 0.7557, 0.3871], ["O", 0.1378, 0.1684, 0.2294], ["In", 0.5785, 0.8956, 0.4059], ["O", 0.9358, 0.7102, 0.3461], ["O", 0.5351, 0.5388, 0.2545], ["In", 0.5763, 0.7069, 0.3053], ["In", 0.794, 0.8171, 0.6002], ["In", 0.5085, 0.9072, 0.6274], ["In", 0.275, 0.7403, 0.7213], ["O", 0.455, 0.2038, 0.7508], ["Er", 0.594, 0.1012, 0.7309], ["In", 0.1765, 0.2256, 0.6076], ["O", 0.727, 0.0789, 0.663], ["In", 0.287, 0.7242, 0.4967], ["O", 0.2382, 0.7773, 0.7983], ["O", 0.7329, 0.3186, 0.7028], ["O", 0.939, 0.5822, 0.4988], ["O", 0.8503, 0.0676, 0.3517], ["O", 0.1807, 0.2029, 0.6909], ["In", 0.8186, 0.5278, 0.4006], ["O", 0.0061, 0.265, 0.6316], ["In", 0.1517, 0.8306, 0.6119], ["In", 0.1626, 0.4887, 0.3667], ["In", 0.4977, 0.028, 0.3059], ["O", 0.5208, 0.8596, 0.3225], ["O", 0.4253, 0.1632, 0.4947], ["O", 0.0042, 0.2421, 0.7617], ["In", 0.945, 0.0966, 0.2779], ["In", 0.24, 0.066, 0.2775], ["In", 0.4647, 0.2726, 0.8322], ["O", 0.1809, 0.5245, 0.5329], ["In", 0.8082, 0.2531, 0.611], ["In", 0.6126, 0.4152, 0.7231], ["O", 0.6999, 0.0764, 0.8014], ["O", 0.1563, 0.8704, 0.4304], ["O", 0.8167, 0.6954, 0.4422], ["In", 0.1481, 0.5925, 0.8491], ["O", 0.9898, 0.9982, 0.4374], ["In", 0.9186, 0.0967, 0.4943], ["O", 0.2088, 0.8398, 0.5323], ["O", 0.0895, 0.863, 0.2375], ["Er", 0.3002, 0.4048, 0.262], ["In", 0.087, 0.1705, 0.3848], ["O", 0.8279, 0.5101, 0.2447], ["O", 0.1203, 0.742, 0.8965], ["In", 0.7647, 0.934, 0.8264], ["In", 0.9385, 0.8184, 0.7333], ["O", 0.9929, 0.3866, 0.8876], ["In", 0.4482, 0.4181, 0.3787], ["O", 0.374, 0.2808, 0.3058], ["O", 0.2661, 0.1002, 0.8591], ["Er", 0.6384, 0.1625, 0.4918], ["O", 0.2914, 0.4556, 0.6383], ["O", 0.797, 0.8357, 0.2817], ["In", 0.9977, 0.4317, 0.4834], ["O", 0.396, 0.3225, 0.5775], ["O", 0.9645, 0.492, 0.7981], ["O", 0.5931, 0.5027, 0.796], ["In", 0.4395, 0.1467, 0.5834], ["O", 0.0413, 0.3118, 0.4277], ["O", 0.1714, 0.6258, 0.4256], ["In", 0.488, 0.5312, 0.6056], ["In", 0.9764, 0.4528, 0.2702], ["O", 0.9374, 0.4854, 0.6223], ["O", 0.1343, 0.5255, 0.7036], ["O", 0.4907, 0.7738, 0.4754], ["Er", 0.0058, 0.8219, 0.4944], ["O", 0.6822, 0.2185, 0.3103], ["O", 0.5226, 0.0559, 0.4073], ["O", 0.2242, 0.0514, 0.6126], ["O", 0.2979, 0.9677, 0.3378], ["O", 0.1639, 0.6353, 0.3061], ["O", 0.8319, 0.5979, 0.7301], ["O", 0.6624, 0.6093, 0.5554], ["O", 0.1134, 0.0009, 0.7673], ["O", 0.4399, 0.121, 0.2453], ["O", 0.5372, 0.0229, 0.5605], ["O", 0.9352, 0.4348, 0.353], ["In", 0.1464, 0.5149, 0.6148], ["In", 0.3332, 0.2959, 0.496], ["O", 0.6041, 0.7575, 0.8623], ["In", 0.1181, 0.1579, 0.8191], ["O", 0.9224, 0.9312, 0.6635], ["In", 0.5748, 0.7234, 0.714], ["O", 0.7648, 0.8553, 0.7518], ["In", 0.8733, 0.8598, 0.3743], ["In", 0.803, 0.5518, 0.8198], ["O", 0.938, 0.0925, 0.8619], ["O", 0.3715, 0.5371, 0.3401], ["O", 0.2901, 0.2246, 0.4136], ["O", 0.6897, 0.3313, 0.8329], ["In", 0.9268, 0.1096, 0.6946], ["H", 0.2127, 0.5874, 0.2355], ["H", 0.1298, 0.8281, 0.2118], ["H", 0.7862, 0.2032, 0.2629], ["H", 0.1219, 0.1389, 0.1926], ["H", 0.0337, 0.3391, 0.9063], ["H", 0.4054, 0.376, 0.9175], ["H", 0.1959, 0.7793, 0.9222], ["H", 0.5422, 0.7743, 0.8848]]}, "structure_after_r2scan": {"lattice_angstrom": [[10.97, 0.0, 0.0], [-5.485, 9.5, 0.0], [0.0, 0.0, 25.108]], "sites_fractional": [["W", 0.125, 0.7154, 0.0589], ["S", 0.7926, 0.381, 0.9967], ["S", 0.7923, 0.3809, 0.1221], ["W", 0.2939, 0.0493, 0.0592], ["S", 0.957, 0.7143, 0.9967], ["S", 0.9576, 0.7139, 0.1217], ["W", 0.126, 0.215, 0.0594], ["S", 0.7912, 0.8813, 0.997], ["S", 0.7931, 0.8819, 0.1226], ["W", 0.2925, 0.5492, 0.0599], ["S", 0.959, 0.2143, 0.9974], ["S", 0.9604, 0.2155, 0.1222], ["W", 0.4602, 0.8814, 0.0602], ["S", 0.1262, 0.5482, 0.997], ["S", 0.1246, 0.5505, 0.1212], ["W", 0.46, 0.382, 0.0592], ["S", 0.1257, 0.0479, 0.9965], ["S", 0.1256, 0.0464, 0.1203], ["W", 0.6259, 0.7148, 0.0602], ["S", 0.2922, 0.3826, 0.9974], ["S", 0.2936, 0.382, 0.1221], ["W", 0.7929, 0.0484, 0.06], ["S", 0.4596, 0.7148, 0.9975], ["S", 0.4591, 0.7146, 0.123], ["W", 0.626, 0.2149, 0.0596], ["S", 0.2951, 0.8829, 0.9974], ["S", 0.2922, 0.8817, 0.1219], ["W", 0.7917, 0.5473, 0.0594], ["S", 0.4602, 0.2154, 0.9967], ["S", 0.4595, 0.2159, 0.122], ["W", 0.9576, 0.8806, 0.0591], ["S", 0.6262, 0.5494, 0.997], ["S", 0.6262, 0.5474, 0.1223], ["W", 0.9591, 0.3816, 0.0595], ["S", 0.6263, 0.0478, 0.9973], ["S", 0.6265, 0.0489, 0.1226], ["O", 0.4994, 0.8564, 0.7129], ["O", 0.6758, 0.3003, 0.5715], ["O", 0.9494, 0.7373, 0.5838], ["O", 0.8824, 0.2218, 0.2467], ["O", 0.2992, 0.3251, 0.7974], ["In", 0.8172, 0.5181, 0.5642], ["In", 0.1535, 0.8734, 0.8339], ["In", 0.6454, 0.6808, 0.4775], ["O", 0.0697, 0.0106, 0.3256], ["O", 0.1351, 0.1785, 0.527], ["In", 0.1583, 0.7523, 0.3618], ["O", 0.7546, 0.0575, 0.4474], ["O", 0.8262, 0.8761, 0.523], ["O", 0.5935, 0.7501, 0.6269], ["O", 0.1409, 0.8159, 0.6961], ["O", 0.1673, 0.4655, 0.225], ["In", 0.2326, 0.3855, 0.7257], ["In", 0.8962, 0.7036, 0.265], ["In", 0.8134, 0.2137, 0.3797], ["O", 0.872, 0.2319, 0.5303], ["O", 0.1268, 0.2988, 0.3202], ["O", 0.4838, 0.4739, 0.4595], ["O", 0.4515, 0.0503, 0.6609], ["O", 0.9304, 0.7532, 0.8213], ["In", 0.9401, 0.478, 0.7107], ["O", 0.292, 0.7309, 0.6296], ["Er", 0.6054, 0.3469, 0.2764], ["O", 0.3136, 0.567, 0.8804], ["O", 0.4727, 0.3947, 0.8918], ["In", 0.2716, 0.0547, 0.7017], ["In", 0.865, 0.2577, 0.8235], ["O", 0.39, 0.589, 0.7549], ["In", 0.4419, 0.5291, 0.8329], ["O", 0.7872, 0.3349, 0.4418], ["O", 0.5808, 0.5309, 0.6792], ["O", 0.6512, 0.4486, 0.3535], ["In", 0.3427, 0.0457, 0.4215], ["O", 0.6617, 0.7475, 0.3879], ["O", 0.1525, 0.1677, 0.2317], ["In", 0.5869, 0.8865, 0.4068], ["O", 0.9456, 0.7006, 0.3465], ["O", 0.5422, 0.5273, 0.2558], ["In", 0.586, 0.6973, 0.306], ["In", 0.8016, 0.805, 0.6], ["In", 0.5155, 0.895, 0.6271], ["In", 0.2808, 0.7287, 0.7213], ["O", 0.4622, 0.1856, 0.7514], ["Er", 0.6004, 0.0875, 0.7294], ["In", 0.1837, 0.2136, 0.6081], ["O", 0.7318, 0.0657, 0.6627], ["In", 0.2956, 0.7175, 0.4962], ["O", 0.2419, 0.7629, 0.7985], ["O", 0.7393, 0.3043, 0.7028], ["O", 0.9486, 0.5738, 0.4976], ["O", 0.8618, 0.0608, 0.3526], ["O", 0.1897, 0.1918, 0.6911], ["In", 0.8292, 0.5186, 0.4012], ["O", 0.0114, 0.2517, 0.6316], ["In", 0.1583, 0.8191, 0.6113], ["In", 0.1716, 0.48, 0.3673], ["In", 0.5053, 0.0149, 0.302], ["O", 0.5309, 0.8509, 0.3228], ["O", 0.4353, 0.1542, 0.4954], ["O", 0.0095, 0.2296, 0.7611], ["In", 0.9573, 0.0913, 0.2791], ["In", 0.2506, 0.0594, 0.2787], ["In", 0.4704, 0.256, 0.8326], ["O", 0.1885, 0.5178, 0.5328], ["In", 0.8138, 0.2413, 0.611], ["In", 0.6162, 0.3988, 0.7232], ["O", 0.7048, 0.0632, 0.7992], ["O", 0.1602, 0.8597, 0.4298], ["O", 0.8261, 0.6856, 0.443], ["In", 0.152, 0.5763, 0.8482], ["O", 0.9979, 0.9878, 0.4384], ["In", 0.9267, 0.0862, 0.495], ["O", 0.2157, 0.832, 0.5314], ["O", 0.0999, 0.8574, 0.2381], ["Er", 0.3102, 0.3971, 0.2648], ["In", 0.0959, 0.1611, 0.3863], ["O", 0.8339, 0.4987, 0.2467], ["O", 0.1106, 0.7169, 0.8948], ["In", 0.7675, 0.92, 0.8257], ["In", 0.9429, 0.8045, 0.7331], ["O", 0.9984, 0.3717, 0.8864], ["In", 0.4574, 0.4083, 0.3797], ["O", 0.3849, 0.2722, 0.307], ["O", 0.2702, 0.0838, 0.859], ["Er", 0.6464, 0.1523, 0.4919], ["O", 0.2968, 0.4439, 0.6374], ["O", 0.8057, 0.8249, 0.2828], ["In", 0.0051, 0.4207, 0.4839], ["O", 0.4036, 0.3107, 0.5784], ["O", 0.9679, 0.4779, 0.797], ["O", 0.5968, 0.4837, 0.797], ["In", 0.4468, 0.1349, 0.583], ["O", 0.0544, 0.3059, 0.4287], ["O", 0.1855, 0.622, 0.4245], ["In", 0.4942, 0.5196, 0.6057], ["In", 0.9877, 0.445, 0.2702], ["O", 0.9434, 0.4741, 0.6217], ["O", 0.1404, 0.5139, 0.7031], ["O", 0.4987, 0.7615, 0.4761], ["Er", 0.0134, 0.8106, 0.4936], ["O", 0.685, 0.2074, 0.3127], ["O", 0.5281, 0.0421, 0.4134], ["O", 0.2312, 0.0393, 0.6127], ["O", 0.311, 0.9599, 0.3383], ["O", 0.1724, 0.6247, 0.3049], ["O", 0.8345, 0.5836, 0.7293], ["O", 0.6699, 0.598, 0.5561], ["O", 0.1176, 0.9866, 0.767], ["O", 0.4501, 0.115, 0.2441], ["O", 0.547, 0.0124, 0.5602], ["O", 0.9439, 0.4247, 0.3536], ["In", 0.1529, 0.504, 0.6145], ["In", 0.3427, 0.2861, 0.4967], ["O", 0.605, 0.7426, 0.8607], ["In", 0.1225, 0.1435, 0.8186], ["O", 0.9304, 0.9197, 0.6631], ["In", 0.5785, 0.7098, 0.7141], ["O", 0.7697, 0.8423, 0.7509], ["In", 0.8832, 0.8503, 0.3746], ["In", 0.8085, 0.5373, 0.82], ["O", 0.9412, 0.0795, 0.861], ["O", 0.3812, 0.5282, 0.3412], ["O", 0.2989, 0.2146, 0.4146], ["O", 0.696, 0.3175, 0.8357], ["In", 0.9313, 0.0962, 0.6945], ["H", 0.2204, 0.5675, 0.2252], ["H", 0.1452, 0.8218, 0.2149], ["H", 0.7934, 0.1947, 0.2662], ["H", 0.1403, 0.1383, 0.1947], ["H", 0.0393, 0.3223, 0.9039], ["H", 0.391, 0.3502, 0.9146], ["H", 0.1775, 0.7526, 0.9237], ["H", 0.5375, 0.758, 0.8802]]}, "definitions": "The barrier for holes is the channel's valence edge less the insulator's, and that for electrons is the insulator's conduction edge less the channel's. By our own rule, the glass's valence edge passes over one filled level for every 20 anions, which in oxides usually puts it 0.2 to 0.7 eV under the highest, and with nitrogen can put it further. Its conduction edge passes over up to as many empty levels that are spread over fewer than ten atoms.", "run_times": ["r²SCAN and HSE06 on the channel in our DFT code, 2 runs (3 to 12 atoms): 22 to 28 s each on 16 vCPUs (AMD EPYC, Intel Xeon).", "melt, quench and vibrations of the glass with PET-MAD, 6 runs (115 atoms): 1,859 to 2,438 s each on 4 vCPUs (AMD EPYC).", "r²SCAN relaxation of the glass in our DFT code, 6 runs (115 atoms): 182 to 419 s each on 16 vCPUs (AMD EPYC).", "levels of the glass in our DFT code, once with HSE06 and twice with dielectric-dependent PBE0, 6 runs (115 atoms): 327 to 996 s each on 16 vCPUs (AMD EPYC, Intel Xeon).", "melt and quench of the film with PET-MAD, 16 runs (137 atoms): 881 to 2,602 s each on 4 vCPUs (AMD EPYC, Intel Xeon).", "relaxation of the sheet on the film with PET-MAD and D3, 16 runs (173 atoms): 223 to 581 s each on 4 vCPUs (AMD EPYC, Intel Xeon).", "r²SCAN+rVV10 relaxation of the stack in our DFT code, 16 runs (173 atoms): 62 to 186 s each on 16 vCPUs (AMD EPYC, Intel Xeon)."]}